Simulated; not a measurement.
{"molecule": "Ta(NtBu)F3", "what": "The cross section and rate for the ionisation of (tert-butylimido)trifluorotantalum by electrons, with its polarisability, in the gas", "formula": "C4H9F3NTa", "ligands": {"NtBu": "tert-butylimido"}, "about": "Each species is calculated as one molecule in vacuum, in its lowest form found. Molecules are chosen to fill series, and some have never been made.", "series": ["The ions of M(NtBu)F3, in the gas", "The ions of TaF3X (X doubly bound), in the gas", "The ions of Ta(NtBu)X3, in the gas", "The ions of Ta(NtBu)Fₙ, in the gas"], "method": {"structure": "The lowest form found of the neutral, a singlet, from starts that the learned potential OrbMol-v2 proposed. It was relaxed in ωB97X-D3(BJ), in PySCF.", "cross_section": "The binary-encounter-Bethe (BEB) model of Kim and Rudd (Phys. Rev. A 50, 3954), a formula with no fitted constant, on the binding and kinetic energies of Hartree–Fock orbitals from PySCF 2.15.1. Those are in def2-TZVP. The level with the largest share (100%) of the orbital that ωB97X-D3(BJ)'s ion lacks is moved to ωB97M-V's vertical ionisation energy, as is any that lies above that, and the others keep Hartree–Fock's energies, which are often too deep. The rates depend strongly on those levels, so they're rougher than the peak. It's the total over all the ions that a collision gives, but leaves out excitation followed by autoionisation. Orbitals of like energies are listed together. Atoms beyond Ne have that basis uncontracted, and SBKJC core potentials, after Huo and Kim (Chem. Phys. Lett. 319, 576). Ionisation from those cores is left out.", "on_G₀W₀'s_levels": "The same sum, on ωB97X-D3(BJ)'s orbitals in that basis, with their binding energies from PySCF's G₀W₀ (density-fitted, by analytic continuation), and with no level moved. Each estimates a band of the photoelectron spectrum, without spin–orbit coupling, though beyond about 20 eV a real band often breaks up into satellites. Levels that DFT puts deeper than 40 eV only keep DFT's energies, and are marked so. A level's make-up is Löwdin's, in the free atoms' orbitals.", "dipole_and_polarisability": "ωB97M-V without its VV10 term, in PySCF, with all electrons in x2c-TZVPPall and diffuse functions. The polarisability is the electronic part alone, from the dipole in small static fields."}, "checks_against_measurements": ["On 1 measured peak cross section of a transition metal's compound, BEB on Hartree–Fock's levels is off by 0.30 Å² (2.0%), but that is too few to judge. BEB on G₀W₀'s levels is off by 9.7%.", "The rates, and the cross sections away from the peak, aren't checked.", "On 23 measured first photoelectron bands of transition metals' compounds (mostly closed shells), G₀W₀ is off by a mean of 0.25 eV (2.6%) and at most 0.7 eV, which passes the limit of 5% that was set beforehand. Their deeper levels aren't checked.", "On 16 measured polarisabilities (of hydrides, halides, three metallocenes and OsO4), ωB97M-V is off by a mean of 0.31 Å³ (3.6%), which passes the limit of 6% that was set beforehand, as do its trends. It had no case like this one, so this counts as unchecked."], "vertical_ionisation_energy_eV": {"ωB97M-V": 9.72, "PBE0-D3(BJ)": 9.56, "r²SCAN-D4": 9.4, "B2GP-PLYP-D3(BJ)": 9.93}, "Hartree–Fock_orbitals_[binding_eV,kinetic_eV,electrons]": [[10.9, 43.5, 4, "moved to the ionisation energy"], [13.4, 33.5, 4], [14.0, 39.4, 2], [14.1, 28.4, 2], [15.0, 27.3, 4], [16.7, 27.9, 4], [17.1, 40.1, 2], [17.5, 83.2, 6], [18.3, 74.4, 6], [18.9, 79.8, 6], [20.3, 42.6, 2], [25.6, 34.8, 4], [27.0, 47.5, 2], [31.7, 43.2, 2], [42.2, 105.6, 6], [52.5, 47.3, 6], [90.9, 36.0, 2], [305.8, 435.9, 8], [423.3, 601.9, 2], [715.5, 1013.4, 6]], "BEB_cross_section_Å²": {"10 eV": 0.0637, "12 eV": 0.544, "15 eV": 1.52, "20 eV": 4.68, "30 eV": 10.6, "50 eV": 16.1, "70 eV": 17.9, "100 eV": 18.1, "200 eV": 15.3, "500 eV": 9.44, "1000 eV": 5.85}, "its_peak": {"eV": 88, "Å²": 18.2}, "BEB_rate_coefficient_for_Maxwellian_electrons_m³_per_s": {"kT = 2 eV": {"value": 2.9e-16, "with_the_methods'_highest_and_lowest_ionisation_energies": [2.6e-16, 3.4e-16]}, "kT = 3 eV": {"value": 2.5e-15, "with_the_methods'_highest_and_lowest_ionisation_energies": [2.3e-15, 2.7e-15]}, "kT = 5 eV": {"value": 1.8e-14, "with_the_methods'_highest_and_lowest_ionisation_energies": [1.7e-14, 1.9e-14]}, "kT = 10 eV": {"value": 1e-13, "with_the_methods'_highest_and_lowest_ionisation_energies": [1e-13, 1.1e-13]}}, "on_G₀W₀'s_levels": {"G₀W₀_levels_[binding_eV,kinetic_eV,electrons,make-up]": [[10.0, 47.1, 4, "52% N 2p"], [12.5, 34.4, 4, "61% C 2p, 27% H 1s"], [12.9, 41.8, 2, "42% C 2p, 24% N 2p"], [13.4, 29.2, 2, "57% C 2p, 41% H 1s"], [14.1, 29.0, 4, "57% C 2p, 34% H 1s"], [15.1, 84.2, 6, "97% F 2p"], [15.3, 72.1, 2, "77% F 2p"], [15.5, 38.7, 4, "53% C 2p, 20% H 1s"], [15.9, 64.9, 4, "65% F 2p"], [16.1, 45.4, 2, "38% C 2p, 25% F 2p"], [16.4, 77.4, 6, "80% F 2p"], [18.1, 43.4, 2, "25% C 2p, 21% C 2s"], [22.6, 35.6, 4, "47% C 2s, 32% H 1s"], [23.2, 48.2, 2, "32% N 2s, 25% C 2s"], [27.0, 43.3, 2, "46% C 2s, 24% N 2s"], [36.1, 107.5, 6, "90% F 2s"], [47.1, 46.5, 6, "94% Ta 5p", "DFT's"], [81.2, 36.4, 2, "97% Ta 5s", "DFT's"], [279.8, 435.5, 8, "99% C 1s", "DFT's"], [391.9, 601.3, 2, "100% N 1s", "DFT's"], [673.8, 1012.9, 6, "100% F 1s", "DFT's"]], "BEB_cross_section_Å²": {"12 eV": 0.416, "15 eV": 1.74, "20 eV": 6.0, "30 eV": 12.7, "50 eV": 18.7, "70 eV": 20.5, "100 eV": 20.6, "200 eV": 17.2, "500 eV": 10.6, "1000 eV": 6.53}, "its_peak": {"eV": 86, "Å²": 20.8}, "BEB_rate_coefficient_for_Maxwellian_electrons_m³_per_s": {"kT = 2 eV": 3e-16, "kT = 3 eV": 2.8e-15, "kT = 5 eV": 2.1e-14, "kT = 10 eV": 1.2e-13}, "agreement": "Its first level, at 10.01 eV, is 3% above ωB97M-V's vertical ionisation energy without its spin–orbit shift. Its peak is 14% above that on Hartree–Fock's levels, and its rate at kT = 3 eV is 14% above theirs."}, "in_ωB97M-V": {"dipole_moment_D": 1.48, "mean_polarisability_Å³": 14.4}, "atoms_in_ωB97X-D3(BJ)_Å": "Ta 0.000 0.000 0.000; C 0.726 3.885 -0.173; C -0.479 3.082 -0.679; C -1.765 3.544 0.021; C -0.617 3.221 -2.201; N -0.263 1.686 -0.366; H 0.598 4.957 -0.395; H 0.839 3.766 0.916; H 1.652 3.537 -0.656; H -2.625 2.950 -0.324; H -1.963 4.606 -0.197; H -1.675 3.422 1.111; H 0.296 2.865 -2.704; H -1.467 2.626 -2.567; H -0.781 4.274 -2.480; F 0.050 -0.955 -1.627; F -1.429 -0.600 1.076; F 1.642 -0.158 0.918", "run_times": ["ωB97X-D3(BJ) relaxations of a neutral species, with its vibrations, and its single points in four functionals and with spin–orbit coupling, and its ions at that structure, its Hartree–Fock orbitals and its dipole in small fields, in PySCF (18 atoms): 1,531 s on 8 vCPUs (AMD EPYC).", "ωB97X-D3(BJ) single points of a neutral and its cation, with the neutral's Hartree–Fock orbitals and G0W0 levels, in PySCF (18 atoms): 334 s on 8 vCPUs (AMD EPYC)."]}